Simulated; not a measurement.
{"subject": "Diffusion of Mo along the Σ3 (111)[1-10] symmetric tilt boundary of Cu (fcc)", "series": ["Solutes and the host's own atoms diffusing along the Σ3 (111)[1-10] symmetric tilt boundary of Cu (fcc), in which the moving element changes", "Diffusion of Mo along grain boundaries of Cu (fcc), in which the boundary changes", "Diffusion of Mo along the Σ3 (111)[1-10] symmetric tilt boundary of metals, in which the host changes"], "method": "Plane-wave PAW r²SCAN, at a cutoff of 450 eV, with no spin–orbit coupling, zero-point energy, tunnelling or entropy. The periodic cell has 144 sites and one defect, 8.8 Å from its images. Its size is fixed, as are the atoms at its second boundary, 12.4 Å away. The perfect crystal's cell has 108 sites, and meshes that are about as dense. A learned potential proposed the defect's forms and the hops between them, some of several atoms at once, within about 4.5 Å of the boundary. An optimiser of ours then relaxed on r²SCAN's forces the forms that might be lowest, and the forms and saddles of the lowest routes, aiming at 0.03 eV/Å, on 6 k-points and with a Gaussian smearing of 0.25 eV. Hops in which atoms pass from site to site in a ring round the cell were left out. Each relaxed hop was traced from end to end, in steps that move no atom by more than about 1 Å, so a short one may have no points but its ends and its top. No frequencies were calculated. Each energy is a single point on 35 k-points, with a search for lower electronic states, extrapolated from a smearing of 0.15 eV. There the program solves a few k-points and interpolates to the rest, and the search's trials take a coarser mesh. The other methods are such single points on r²SCAN's deciding structures, on 35 k-points, scaled to their own volume of Cu: PBEsol (360 eV, lengths × 0.9964) and RPBE (360 eV, lengths × 1.0269). Lengths, charges and moments are r²SCAN's. A route is a chain of hops that carries Mo on without end, at least partly along the named direction, and its migration barrier is its highest point over that defect's lowest form. A guest and its vacancy or extra atom travel together, within about half the cell's width, so routes on which they part are left out. Each activation energy counts from the lowest state in its own cell, so where the boundary binds the mover it can have a higher one than the crystal and still carry more. An activation energy adds the cost of forming that defect from the lowest state of Mo in the same cell, with the host's atoms taken from or given to the perfect crystal.", "known_errors": "In random cases without a gap, a second search, twice as hard and on another potential, changed the easiest direction's value by 0.03 eV on average (2% of the mean value), and by over 0.1 eV in 4 of 32, and the other direction's by 0.02 eV on average (1% of the mean value), and by over 0.1 eV in 3 of 32. In tests, mostly of metals' grain boundaries, a new search in a cell of about twice the area changed the easiest direction's value by 0.15 eV on average (8% of the mean value), and by over 0.1 eV in 7 of 12, and the other direction's by 0.13 eV on average (6% of the mean value), and by over 0.1 eV in 3 of 11. One ordered boundary or interface at 0 K isn't a real one, which is more disordered and has many routes.", "lab_check": "This sort missed its lab check, of activation energies in metals. Differences between guests in one metal were off by 0.41 eV, or 148% of their measured size. Differences between metals' self-diffusion were off by 0.50 eV, or 54% of their measured size. Most guests' measurements are of the triple product, which includes segregation, and were compared with the route's top over the guest in the perfect crystal. The median of three of our higher-energy boundaries stood for a polycrystal. Each was taken in its easiest direction, though a real polycrystal needs the harder ones too.", "clean_boundary": {"method": "r²SCAN", "crystal": "fcc", "sigma": 3, "disorientation_deg": 60.0, "energy_J_m2": 0.024, "excess_volume_A": -0.0, "work_of_separation_J_m2": 3.15, "roomiest_hole_radius_A": 1.79, "roomiest_hole_radius_in_the_bulk_A": 1.79, "repeat_in_coincidence_cells": 1, "found_by": "A search of 3,379 trials on interatomic potentials, ranked by the learned PET-MAD, varied the grains' slide, the boundary's number of atoms and its repeat, at the crystal's composition. r²SCAN relaxed the lowest candidates, and this is the lowest of those that ended soundly, or the simplest that ties with it."}, "in_the_perfect_crystal": [{"defect": "Mo on a site", "searched": {"PET-MAD": {"starts": 5, "forms": 1}, "r²SCAN": {"forms": 1}}, "forms": [{"form": "A", "Mo": {"neighbours_A": {"Cu": [2.57, 2.57, 2.57, 2.57, 2.57, 2.57, 2.57, 2.57, 2.57, 2.57, 2.57, 2.57]}, "next_atom_beyond_those_A": 3.57, "Voronoi_volume_A3": 12.0, "from_the_nearest_Cu_site_A": 0.0, "Bader_charge_e": 0.55, "moment_muB": 0.0}, "over_the_lowest_form_eV": {"r²SCAN": 0.0}}], "lowest_form_over_the_lowest_state_of_Mo_here_eV": {"r²SCAN": 0.0, "PBEsol": 0.0, "RPBE": 0.0}}, {"defect": "Mo in place of Cu, with one Cu vacancy", "searched": {"PET-MAD": {"starts": 20, "forms": 6, "paths": 9}, "r²SCAN": {"forms": 6, "paths": 2}}, "forms": [{"form": "A", "Mo": {"neighbours_A": {"Cu": [2.56, 2.57, 2.57, 2.57, 2.57, 2.57, 2.57, 2.58, 2.58, 2.58, 2.58, 2.58]}, "next_atom_beyond_those_A": 3.56, "Voronoi_volume_A3": 12.1, "from_the_nearest_Cu_site_A": 0.02, "Bader_charge_e": 0.55, "moment_muB": 0.0}, "emptiest_Cu_site_before_it_was_emptied": {"neighbours_A": {"Cu": [2.53, 2.53, 2.53, 2.53, 2.53, 2.53, 2.53, 2.53, 2.53, 2.53, 2.53, 2.53]}, "next_atom_beyond_those_A": 3.58, "Voronoi_volume_A3": 11.4}, "nearest_atom_to_that_site_now_A": 2.47, "Mo_to_that_A": 4.36, "over_the_lowest_form_eV": {"r²SCAN": 0.0}}, {"form": "B", "Mo": {"neighbours_A": {"Cu": [2.56, 2.57, 2.57, 2.57, 2.57, 2.57, 2.57, 2.57, 2.57, 2.57, 2.57, 2.57]}, "next_atom_beyond_those_A": 3.57, "Voronoi_volume_A3": 12.0, "from_the_nearest_Cu_site_A": 0.0, "Bader_charge_e": 0.54, "moment_muB": 0.08}, "emptiest_Cu_site_before_it_was_emptied": {"neighbours_A": {"Cu": [2.53, 2.53, 2.53, 2.53, 2.53, 2.53, 2.53, 2.53, 2.53, 2.53, 2.53, 2.53]}, "next_atom_beyond_those_A": 3.58, "Voronoi_volume_A3": 11.4}, "nearest_atom_to_that_site_now_A": 2.49, "Mo_to_that_A": 3.58, "over_the_lowest_form_eV": {"r²SCAN": 0.06}}, {"form": "C", "Mo": {"neighbours_A": {"Cu": [2.53, 2.53, 2.53, 2.53, 2.57, 2.57, 2.61, 2.61, 2.61, 2.61, 2.63]}, "next_atom_beyond_those_A": 3.44, "Voronoi_volume_A3": 13.1, "from_the_nearest_Cu_site_A": 0.12, "Bader_charge_e": 0.58, "moment_muB": 0.87}, "emptiest_Cu_site_before_it_was_emptied": {"neighbours_A": {"Cu": [2.53, 2.53, 2.53, 2.53, 2.53, 2.53, 2.53, 2.53, 2.53, 2.53, 2.53, 2.53]}, "next_atom_beyond_those_A": 3.58, "Voronoi_volume_A3": 11.4}, "nearest_atom_to_that_site_now_A": 2.4, "Mo_to_that_A": 2.4, "over_the_lowest_form_eV": {"r²SCAN": 0.06}}, {"form": "D", "Mo": {"neighbours_A": {"Cu": [2.56, 2.57, 2.57, 2.57, 2.57, 2.57, 2.58, 2.58, 2.58, 2.58, 2.59, 2.6]}, "next_atom_beyond_those_A": 3.56, "Voronoi_volume_A3": 12.1, "from_the_nearest_Cu_site_A": 0.02, "Bader_charge_e": 0.56, "moment_muB": 0.46}, "emptiest_Cu_site_before_it_was_emptied": {"neighbours_A": {"Cu": [2.53, 2.53, 2.53, 2.53, 2.53, 2.53, 2.53, 2.53, 2.53, 2.53, 2.53, 2.53]}, "next_atom_beyond_those_A": 3.58, "Voronoi_volume_A3": 11.4}, "nearest_atom_to_that_site_now_A": 2.43, "Mo_to_that_A": 5.03, "over_the_lowest_form_eV": {"r²SCAN": 0.07}}], "lowest_form_over_the_lowest_state_of_Mo_here_eV": {"r²SCAN": 1.12, "PBEsol": 1.21, "RPBE": 0.97}, "main_hops": [{"hop": 1, "between_forms": ["C", "C"], "atoms_that_move_A": [["Mo", 2.28]], "Mo_at_the_top": {"neighbours_A": {"Cu": [2.43, 2.43, 2.43, 2.44, 2.75, 2.76, 2.76, 2.76]}, "next_atom_beyond_those_A": 3.27, "Voronoi_volume_A3": 15.1, "Bader_charge_e": 0.64, "moment_muB": 1.7}, "top_over_its_two_ends_eV": {"r²SCAN": [0.79, 0.79]}, "top_over_the_lowest_form_eV": {"r²SCAN": 0.86}}], "lowest_route_in_any_direction": {"hops_in_a_repeat": 5, "repeat_A": 2.53, "highest_hop": 1, "migration_barrier_eV": {"r²SCAN": 0.86, "PBEsol": 0.96, "RPBE": 0.9}}}, {"defect": "Mo as an interstitial, or on a site beside an interstitial Cu atom", "not_calculated": "The learned potential put this defect's forms, and any routes that it found, over 1 eV above another's."}], "at_the_boundary": [{"defect": "Mo on a site", "searched": {"PET-MAD": {"starts": 15, "forms": 3}, "r²SCAN": {"forms": 3}}, "forms": [{"form": "A", "Mo": {"height_A": 4.12, "neighbours_A": {"Cu": [2.57, 2.57, 2.57, 2.57, 2.57, 2.57, 2.57, 2.57, 2.57, 2.57, 2.58, 2.58]}, "next_atom_beyond_those_A": 3.57, "Voronoi_volume_A3": 12.0, "from_the_nearest_Cu_site_A": 0.01, "Bader_charge_e": 0.57, "moment_muB": 0.0}, "over_the_lowest_form_eV": {"r²SCAN": 0.0}}, {"form": "B", "Mo": {"height_A": 2.06, "neighbours_A": {"Cu": [2.57, 2.57, 2.57, 2.57, 2.57, 2.57, 2.57, 2.57, 2.58, 2.58, 2.58, 2.58]}, "next_atom_beyond_those_A": 3.57, "Voronoi_volume_A3": 12.0, "from_the_nearest_Cu_site_A": 0.01, "Bader_charge_e": 0.57, "moment_muB": 0.0}, "over_the_lowest_form_eV": {"r²SCAN": 0.02}}, {"form": "C", "Mo": {"height_A": 0.0, "neighbours_A": {"Cu": [2.56, 2.57, 2.57, 2.57, 2.57, 2.57, 2.58, 2.58, 2.58, 2.58, 2.59, 2.59]}, "next_atom_beyond_those_A": 3.56, "Voronoi_volume_A3": 12.1, "from_the_nearest_Cu_site_A": 0.02, "Bader_charge_e": 0.57, "moment_muB": 0.4}, "over_the_lowest_form_eV": {"r²SCAN": 0.09}}], "lowest_form_over_the_lowest_state_of_Mo_here_eV": {"r²SCAN": 0.0, "PBEsol": 0.0, "RPBE": 0.0}}, {"defect": "Mo in place of Cu, with one Cu vacancy", "searched": {"PET-MAD": {"starts": 59, "forms": 27, "paths": 56}, "r²SCAN": {"forms": 19, "paths": 3, "further_tops_looked_at": 2}}, "forms": [{"form": "A", "Mo": {"height_A": 4.13, "neighbours_A": {"Cu": [2.57, 2.57, 2.57, 2.57, 2.57, 2.57, 2.57, 2.57, 2.58, 2.58, 2.58, 2.58]}, "next_atom_beyond_those_A": 3.56, "Voronoi_volume_A3": 12.0, "from_the_nearest_Cu_site_A": 0.01, "Bader_charge_e": 0.57, "moment_muB": 0.0}, "emptiest_Cu_site_before_it_was_emptied": {"height_A": 4.13, "neighbours_A": {"Cu": [2.53, 2.53, 2.53, 2.53, 2.53, 2.53, 2.53, 2.53, 2.53, 2.53, 2.53, 2.53]}, "next_atom_beyond_those_A": 3.57, "Voronoi_volume_A3": 11.4}, "nearest_atom_to_that_site_now_A": 2.48, "Mo_to_that_A": 4.37, "over_the_lowest_form_eV": {"r²SCAN": 0.0}}, {"form": "B", "Mo": {"height_A": 2.06, "neighbours_A": {"Cu": [2.57, 2.57, 2.57, 2.57, 2.57, 2.57, 2.57, 2.57, 2.58, 2.58, 2.58, 2.58]}, "next_atom_beyond_those_A": 3.56, "Voronoi_volume_A3": 12.1, "from_the_nearest_Cu_site_A": 0.01, "Bader_charge_e": 0.58, "moment_muB": -0.0}, "emptiest_Cu_site_before_it_was_emptied": {"height_A": 2.07, "neighbours_A": {"Cu": [2.53, 2.53, 2.53, 2.53, 2.53, 2.53, 2.53, 2.53, 2.53, 2.53, 2.53, 2.53]}, "next_atom_beyond_those_A": 3.57, "Voronoi_volume_A3": 11.4}, "nearest_atom_to_that_site_now_A": 2.48, "Mo_to_that_A": 4.37, "over_the_lowest_form_eV": {"r²SCAN": 0.02}}, {"form": "C", "Mo": {"height_A": 4.09, "neighbours_A": {"Cu": [2.56, 2.56, 2.57, 2.57, 2.57, 2.57, 2.57, 2.58, 2.58, 2.58, 2.58, 2.59]}, "next_atom_beyond_those_A": 3.55, "Voronoi_volume_A3": 12.0, "from_the_nearest_Cu_site_A": 0.04, "Bader_charge_e": 0.57, "moment_muB": 0.0}, "emptiest_Cu_site_before_it_was_emptied": {"height_A": 0.0, "neighbours_A": {"Cu": [2.53, 2.53, 2.53, 2.53, 2.53, 2.53, 2.53, 2.53, 2.53, 2.53, 2.53, 2.53]}, "next_atom_beyond_those_A": 3.58, "Voronoi_volume_A3": 11.4}, "nearest_atom_to_that_site_now_A": 2.45, "Mo_to_that_A": 4.35, "over_the_lowest_form_eV": {"r²SCAN": 0.04}}, {"form": "D", "Mo": {"height_A": 1.95, "neighbours_A": {"Cu": [2.52, 2.53, 2.53, 2.53, 2.57, 2.57, 2.6, 2.61, 2.62, 2.62, 2.64]}, "next_atom_beyond_those_A": 3.42, "Voronoi_volume_A3": 13.2, "from_the_nearest_Cu_site_A": 0.14, "Bader_charge_e": 0.59, "moment_muB": 0.5}, "emptiest_Cu_site_before_it_was_emptied": {"height_A": 0.0, "neighbours_A": {"Cu": [2.53, 2.53, 2.53, 2.53, 2.53, 2.53, 2.53, 2.53, 2.53, 2.53, 2.53, 2.53]}, "next_atom_beyond_those_A": 3.58, "Voronoi_volume_A3": 11.4}, "nearest_atom_to_that_site_now_A": 2.39, "Mo_to_that_A": 2.39, "over_the_lowest_form_eV": {"r²SCAN": 0.11}}, {"form": "E", "Mo": {"height_A": 0.11, "neighbours_A": {"Cu": [2.53, 2.53, 2.54, 2.54, 2.57, 2.57, 2.6, 2.6, 2.62, 2.63, 2.63]}, "next_atom_beyond_those_A": 3.41, "Voronoi_volume_A3": 13.2, "from_the_nearest_Cu_site_A": 0.13, "Bader_charge_e": 0.59, "moment_muB": 0.85}, "emptiest_Cu_site_before_it_was_emptied": {"height_A": 2.07, "neighbours_A": {"Cu": [2.53, 2.53, 2.53, 2.53, 2.53, 2.53, 2.53, 2.53, 2.53, 2.53, 2.53, 2.53]}, "next_atom_beyond_those_A": 3.57, "Voronoi_volume_A3": 11.4}, "nearest_atom_to_that_site_now_A": 2.4, "Mo_to_that_A": 2.4, "over_the_lowest_form_eV": {"r²SCAN": 0.14}}], "lowest_form_over_the_lowest_state_of_Mo_here_eV": {"r²SCAN": 1.11, "PBEsol": 1.2, "RPBE": 0.96}, "main_hops": [{"hop": 1, "between_forms": ["D", "one that isn't listed"], "atoms_that_move_A": [["Cu", 2.43]], "Cu_at_the_top": {"height_A": 0.03, "neighbours_A": {"Cu": [2.29, 2.35, 2.37, 2.38, 2.63, 2.7, 2.72], "Mo": [2.65]}, "next_atom_beyond_those_A": 3.26, "Voronoi_volume_A3": 14.3, "Bader_charge_e": 0.02, "moment_muB": 0.01}, "top_over_the_lowest_form_eV": {"r²SCAN": 0.8}}, {"hop": 2, "between_forms": ["E", "one that isn't listed"], "atoms_that_move_A": [["Cu", 2.4]], "Cu_at_the_top": {"height_A": 2.08, "neighbours_A": {"Cu": [2.32, 2.34, 2.34, 2.36, 2.65, 2.72, 2.73], "Mo": [2.68]}, "next_atom_beyond_those_A": 3.27, "Voronoi_volume_A3": 14.3, "Bader_charge_e": 0.03, "moment_muB": 0.02}, "top_over_the_lowest_form_eV": {"r²SCAN": 0.81}}, {"hop": 3, "between_forms": ["E", "D"], "atoms_that_move_A": [["Mo", 2.26]], "Mo_at_the_top": {"height_A": 1.0, "neighbours_A": {"Cu": [2.44, 2.44, 2.44, 2.44]}, "next_atom_beyond_those_A": 2.75, "Voronoi_volume_A3": 15.0, "Bader_charge_e": 0.64, "moment_muB": 1.68}, "top_over_its_two_ends_eV": {"r²SCAN": [0.7, 0.73]}, "top_over_the_lowest_form_eV": {"r²SCAN": 0.85}}], "lowest_route_along_[1-10]": {"hops_in_a_repeat": 6, "repeat_A": {"[1-10]": 1.26, "[11-2]": 2.19}, "highest_hop": 3, "migration_barrier_eV": {"r²SCAN": 0.85, "PBEsol": 0.92, "RPBE": 0.9}}, "lowest_route_along_[11-2]": {"hops_in_a_repeat": 6, "repeat_A": {"[1-10]": 1.26, "[11-2]": 2.19}, "highest_hop": 3, "migration_barrier_eV": {"r²SCAN": 0.85, "PBEsol": 0.92, "RPBE": 0.9}}}, {"defect": "Mo as an interstitial, or on a site beside an interstitial Cu atom", "not_calculated": "The learned potential put this defect's forms, and any routes that it found, over 1 eV above another's."}], "result": {"in the perfect crystal": {"carried_in_r²SCAN_by": "Mo in place of Cu, with one Cu vacancy", "activation_energy_eV": {"r²SCAN": 1.97, "PBEsol": 2.17, "RPBE": 1.87}}, "along [1-10]": {"carried_in_r²SCAN_by": "Mo in place of Cu, with one Cu vacancy", "activation_energy_eV": {"r²SCAN": 1.95, "PBEsol": 2.13, "RPBE": 1.86}}, "along [11-2]": {"carried_in_r²SCAN_by": "Mo in place of Cu, with one Cu vacancy", "activation_energy_eV": {"r²SCAN": 1.95, "PBEsol": 2.13, "RPBE": 1.86}}, "segregation_energy_eV_negative_if_bound": {"r²SCAN": -0.04, "PBEsol": -0.04, "RPBE": -0.05}, "easiest_top_over_the_lowest_state_in_the_perfect_crystal_eV": {"r²SCAN": 1.91, "PBEsol": 2.09, "RPBE": 1.81}, "easiest_direction_less_the_perfect_crystal_eV": {"r²SCAN": -0.02, "PBEsol": -0.05, "RPBE": -0.01}, "agreement": "In r²SCAN, PBEsol and RPBE the difference is within 0.05 eV of zero.", "with_the_segregation_energy_counted": {"about": "That difference plus the segregation energy is the change in the activation energy of the flux of Mo, while it's dilute and in equilibrium with the perfect crystal. A strongly bound one soon fills its sites, and then gains less.", "easiest_direction_less_the_perfect_crystal_eV": {"r²SCAN": -0.06, "PBEsol": -0.09, "RPBE": -0.06}, "agreement": "The methods agree on the sign. In r²SCAN, PBEsol and RPBE that flux has a lower activation energy along the boundary. They span 0.03 eV, or 33% of the largest."}, "log10_rates": {"about": "The common logarithm of (kT/h) exp(−E/kT), per second, with that activation energy as E. The prefactor is assumed, and entropies and correlation are left out, so it may be off by a few powers of ten.", "at_100_C": {"easiest direction": {"r²SCAN": -13.4, "PBEsol": -15.9, "RPBE": -12.2, "spread": 3.7}, "perfect crystal": {"r²SCAN": -13.7, "PBEsol": -16.4, "RPBE": -12.4, "spread": 4.0}}, "at_400_C": {"easiest direction": {"r²SCAN": -1.5, "PBEsol": -2.8, "RPBE": -0.8, "spread": 2.0}, "perfect crystal": {"r²SCAN": -1.6, "PBEsol": -3.1, "RPBE": -0.9, "spread": 2.2}}}}, "structures": {"of": "Mo in place of Cu, with one Cu vacancy, at the boundary, relaxed in r²SCAN", "cell_A": [[7.5851, -4.3793, 0.0], [7.5851, 4.3793, 0.0], [0.0, 0.0, 24.7719]], "boundary_at_z_A": 12.39, "symbols": "Cu Cu Cu Cu Cu Cu Cu Cu Cu Cu Cu Cu Cu Cu Cu Cu Cu Cu Cu Cu Cu Cu Cu Cu Cu Cu Cu Cu Cu Cu Cu Cu Cu Cu Cu Cu Cu Cu Cu Cu Cu Cu Cu Cu Cu Cu Cu Cu Cu Cu Cu Cu Cu Cu Cu Cu Cu Cu Cu Cu Cu Cu Cu Cu Cu Cu Cu Cu Cu Cu Cu Cu Cu Cu Cu Cu Cu Cu Cu Cu Cu Cu Cu Cu Cu Cu Cu Cu Cu Cu Cu Cu Cu Cu Cu Cu Cu Cu Cu Cu Cu Cu Cu Cu Cu Cu Cu Cu Cu Cu Cu Cu Cu Cu Cu Cu Cu Cu Cu Cu Cu Cu Cu Cu Cu Cu Cu Cu Cu Cu Cu Cu Cu Cu Cu Cu Cu Cu Cu Cu Cu Cu Mo", "lowest_form_A": [[1.26, 0.0, 0.0], [3.79, -0.0, 0.0], [5.06, 2.19, 0.0], [5.06, -2.19, 0.0], [6.32, -0.0, 0.0], [7.58, 2.19, 0.0], [7.58, -2.19, 0.0], [8.85, 0.0, 0.0], [10.11, 2.19, 0.0], [10.11, -2.19, 0.0], [11.38, -0.0, 0.0], [13.91, -0.0, 0.0], [1.26, 1.46, 2.06], [2.52, 0.73, 4.12], [1.26, -0.03, 6.16], [2.55, 0.72, 10.35], [1.25, 0.01, 12.4], [2.52, 0.73, 14.46], [1.26, 1.46, 16.52], [1.26, 0.0, 18.58], [2.52, 0.73, 20.64], [1.26, 1.46, 22.71], [3.79, 1.46, 2.07], [5.05, 0.74, 4.13], [3.78, 0.02, 6.2], [3.84, 1.48, 8.26], [5.06, 0.73, 10.32], [3.8, -0.0, 12.4], [5.06, 0.74, 14.46], [3.79, 1.46, 16.52], [3.79, 0.0, 18.58], [5.05, 0.73, 20.64], [3.79, 1.46, 22.7], [5.06, 3.65, 2.07], [6.32, 2.92, 4.14], [5.06, 2.22, 6.22], [6.29, 2.92, 10.3], [5.04, 2.19, 12.38], [6.31, 2.92, 14.46], [5.05, 3.65, 16.52], [5.05, 2.19, 18.58], [6.32, 2.92, 20.64], [5.05, 3.65, 22.7], [5.05, -0.72, 2.06], [6.3, -1.45, 4.12], [5.04, -2.18, 6.2], [5.05, -0.73, 8.26], [6.32, -1.47, 10.32], [5.05, -2.19, 12.39], [6.31, -1.46, 14.46], [5.05, -0.73, 16.52], [5.05, -2.19, 18.58], [6.32, -1.46, 20.64], [5.05, -0.73, 22.7], [6.32, 1.46, 2.07], [7.59, 0.72, 4.13], [6.3, 0.02, 6.19], [6.3, 1.48, 8.26], [7.57, 0.75, 10.32], [6.31, 0.0, 12.39], [7.57, 0.74, 14.46], [6.32, 1.46, 16.52], [6.32, 0.0, 18.58], [7.58, 0.73, 20.64], [6.32, 1.46, 22.71], [7.58, 3.65, 2.07], [8.85, 2.9, 4.12], [7.58, 2.18, 6.2], [7.54, 3.62, 8.26], [8.84, 2.93, 10.32], [7.57, 2.2, 12.39], [8.84, 2.92, 14.46], [7.58, 3.65, 16.52], [7.58, 2.19, 18.58], [8.85, 2.92, 20.64], [7.58, 3.65, 22.7], [7.58, -0.73, 2.07], [8.85, -1.46, 4.12], [7.55, -2.17, 6.16], [7.56, -0.69, 8.26], [8.85, -1.43, 10.35], [7.58, -2.18, 12.4], [8.84, -1.45, 14.46], [7.58, -0.73, 16.52], [7.58, -2.19, 18.58], [8.85, -1.46, 20.64], [7.58, -0.73, 22.7], [8.85, 1.45, 2.06], [10.11, 0.72, 4.14], [8.85, -0.01, 6.2], [8.84, 1.46, 8.26], [10.11, 0.74, 10.32], [8.84, 0.02, 12.4], [10.11, 0.74, 14.46], [8.85, 1.46, 16.52], [8.85, 0.0, 18.58], [10.11, 0.73, 20.64], [8.85, 1.46, 22.7], [10.11, 3.65, 2.06], [11.37, 2.93, 4.13], [10.12, 2.17, 6.19], [10.13, 3.62, 8.26], [11.38, 2.91, 10.32], [10.1, 2.2, 12.39], [11.37, 2.92, 14.46], [10.11, 3.65, 16.52], [10.11, 2.19, 18.58], [11.37, 2.92, 20.64], [10.11, 3.65, 22.7], [10.12, -0.73, 2.07], [11.39, -1.45, 4.13], [10.14, -2.17, 6.16], [10.15, -0.69, 8.26], [11.38, -1.45, 10.3], [10.1, -2.18, 12.4], [11.38, -1.46, 14.45], [10.11, -0.73, 16.52], [10.11, -2.19, 18.58], [11.37, -1.46, 20.64], [10.11, -0.73, 22.7], [11.38, 1.46, 2.07], [12.64, 0.74, 4.14], [11.4, 0.0, 6.21], [11.38, 1.44, 8.26], [12.62, 0.71, 10.3], [11.36, 0.0, 12.38], [12.63, 0.73, 14.46], [11.37, 1.46, 16.52], [11.37, 0.0, 18.58], [12.64, 0.73, 20.64], [11.38, 1.46, 22.71], [13.9, 1.46, 2.07], [15.17, 0.73, 4.12], [13.9, 0.0, 6.22], [13.85, 1.44, 8.26], [15.14, 0.72, 10.35], [13.88, -0.0, 12.39], [15.16, 0.73, 14.46], [13.9, 1.46, 16.52], [13.9, 0.0, 18.58], [15.17, 0.73, 20.64], [13.9, 1.46, 22.7], [1.26, 1.46, 8.26]], "top_of_the_easiest_route_A": [[1.26, 0.0, 0.0], [3.79, 0.0, 0.0], [5.06, 2.19, 0.0], [5.06, -2.19, 0.0], [6.32, 0.0, 0.0], [7.58, 2.19, 0.0], [7.58, -2.19, 0.0], [8.85, 0.0, 0.0], [10.11, 2.19, 0.0], [10.11, -2.19, 0.0], [11.38, 0.0, 0.0], [13.91, 0.0, 0.0], [1.25, 1.45, 2.07], [2.49, 0.71, 4.14], [1.21, -0.02, 6.2], [1.21, 1.41, 8.3], [2.58, 0.77, 14.38], [1.32, 1.5, 16.49], [1.31, 0.03, 18.57], [2.55, 0.75, 20.64], [1.28, 1.47, 22.7], [3.77, 1.45, 2.07], [5.02, 0.71, 4.14], [3.73, -0.02, 6.22], [3.7, 1.42, 8.33], [4.96, 0.72, 10.36], [4.02, 0.0, 12.51], [5.14, 0.79, 14.52], [3.84, 1.49, 16.53], [3.83, 0.03, 18.58], [5.08, 0.75, 20.64], [3.8, 1.47, 22.7], [5.04, 3.64, 2.07], [6.27, 2.9, 4.13], [4.99, 2.16, 6.22], [4.97, 3.62, 8.27], [6.24, 2.89, 10.31], [5.12, 2.24, 12.42], [6.4, 2.98, 14.45], [5.12, 3.69, 16.54], [5.09, 2.22, 18.59], [6.35, 2.94, 20.64], [5.07, 3.66, 22.7], [5.04, -0.74, 2.07], [6.29, -1.48, 4.13], [4.99, -2.2, 6.17], [4.99, -0.75, 8.27], [6.26, -1.47, 10.31], [5.13, -2.17, 12.38], [6.38, -1.42, 14.44], [5.11, -0.7, 16.53], [5.11, -2.16, 18.58], [6.35, -1.44, 20.64], [5.07, -0.72, 22.7], [6.3, 1.45, 2.07], [7.55, 0.71, 4.12], [6.27, -0.03, 6.2], [6.24, 1.42, 8.27], [7.52, 0.66, 10.3], [6.43, 0.05, 12.4], [7.65, 0.8, 14.45], [6.38, 1.51, 16.54], [6.36, 0.03, 18.58], [7.61, 0.76, 20.64], [6.33, 1.47, 22.7], [7.56, 3.64, 2.07], [8.81, 2.9, 4.13], [7.52, 2.16, 6.18], [7.5, 3.61, 8.21], [8.72, 2.76, 10.2], [7.66, 2.28, 12.35], [8.92, 2.99, 14.4], [7.65, 3.7, 16.49], [7.63, 2.23, 18.58], [8.88, 2.94, 20.64], [7.6, 3.66, 22.7], [7.57, -0.74, 2.07], [8.82, -1.48, 4.13], [7.54, -2.22, 6.19], [7.53, -0.78, 8.25], [8.84, -1.53, 10.34], [7.67, -2.18, 12.37], [8.89, -1.4, 14.48], [7.63, -0.68, 16.52], [7.63, -2.16, 18.57], [8.88, -1.43, 20.64], [7.6, -0.72, 22.7], [8.83, 1.45, 2.07], [10.07, 0.72, 4.13], [8.8, -0.04, 6.17], [8.78, 1.39, 8.2], [10.06, 0.7, 10.31], [8.89, 0.08, 12.38], [10.17, 0.78, 14.45], [8.9, 1.51, 16.5], [8.89, 0.04, 18.58], [10.14, 0.75, 20.64], [8.86, 1.47, 22.7], [10.09, 3.64, 2.07], [11.34, 2.91, 4.13], [10.05, 2.18, 6.19], [10.03, 3.64, 8.31], [11.29, 2.96, 10.34], [10.14, 2.28, 12.37], [11.44, 2.94, 14.48], [10.17, 3.69, 16.49], [10.16, 2.22, 18.57], [11.41, 2.94, 20.64], [10.13, 3.66, 22.7], [10.1, -0.74, 2.07], [11.34, -1.48, 4.14], [10.06, -2.22, 6.22], [10.05, -0.77, 8.27], [11.31, -1.51, 10.36], [10.22, -1.97, 12.51], [11.46, -1.4, 14.52], [10.16, -0.68, 16.53], [10.15, -2.16, 18.58], [11.4, -1.44, 20.65], [10.13, -0.72, 22.7], [11.36, 1.45, 2.07], [12.6, 0.72, 4.12], [11.32, -0.02, 6.2], [11.29, 1.46, 8.25], [12.54, 0.73, 10.3], [11.46, 0.1, 12.4], [12.73, 0.77, 14.45], [11.44, 1.49, 16.52], [11.42, 0.03, 18.59], [12.67, 0.75, 20.64], [11.39, 1.47, 22.7], [13.89, 1.45, 2.07], [15.13, 0.71, 4.13], [13.84, -0.03, 6.18], [13.8, 1.45, 8.2], [14.96, 0.72, 10.19], [14.01, 0.04, 12.35], [15.26, 0.77, 14.4], [13.97, 1.49, 16.5], [13.96, 0.03, 18.58], [15.2, 0.75, 20.64], [13.92, 1.47, 22.7], [1.89, 0.38, 11.38]]}, "run_times": ["search for forms and paths on the learned potential PET-MAD, 14 runs (107 to 144 atoms): 2 to 4,255 s each on 8 vCPUs (AMD EPYC, AMD EPYC 9755, Intel Xeon).", "search for forms and paths on the learned potential PET-MAD, 2 runs (143 to 145 atoms): 329 to 11,783 s each on 16 vCPUs (AMD EPYC 9755).", "force constants on the learned potential PET-MAD, from which DFT's optimiser starts, 14 runs (143 to 144 atoms): 66 to 230 s each on 8 vCPUs (AMD EPYC 9755).", "r²SCAN relaxations of forms, paths and saddles in the DFT code, 14 runs (143 to 144 atoms): 18 to 100 s each on one H100.", "r²SCAN single point, with a search for lower electronic states, in the DFT code, 17 runs (107 to 144 atoms): 32 to 68 s each on one H100.", "PBEsol stresses of the perfect crystal, for its lattice, in the DFT code (1 atoms): 4 s on 16 vCPUs (AMD EPYC).", "PBEsol single point, with a search for lower electronic states, in the DFT code, 10 runs (107 to 144 atoms): 21 to 38 s each on one H100.", "RPBE stresses of the perfect crystal, for its lattice, in the DFT code (1 atoms): 5 s on 16 vCPUs (AMD EPYC).", "RPBE single point, with a search for lower electronic states, in the DFT code, 10 runs (107 to 144 atoms): 25 to 40 s each on one H100.", "r²SCAN single point, with a search for lower electronic states, in the DFT code, 2 runs (108 to 144 atoms): 371 to 880 s each on 16 vCPUs (AMD EPYC).", "PBEsol single point, with a search for lower electronic states, in the DFT code (144 atoms): 567 s on 16 vCPUs (AMD EPYC).", "RPBE single point, with a search for lower electronic states, in the DFT code (144 atoms): 441 s on 16 vCPUs (AMD EPYC).", "r²SCAN relaxations of forms, paths and saddles in the DFT code, 8 runs (107 to 108 atoms): 783 to 1,714 s each on 8 vCPUs (AMD EPYC 9755).", "PBEsol single point, with a search for lower electronic states, in the DFT code (108 atoms): 311 s on 8 vCPUs (AMD EPYC).", "RPBE single point, with a search for lower electronic states, in the DFT code (108 atoms): 339 s on 8 vCPUs (AMD EPYC)."]}